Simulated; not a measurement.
{"formula": "MgCuSi", "space_group": "P4/nmm", "property": "relaxed structure and formation energy", "method": {"name": "r²SCAN", "program": "dft", "known_error": "On alloys and other crystals with few anions or none in our tests, it missed measured formation enthalpies by 0.05 eV per atom and volumes by 1.5% on average. Its competing phases and elements may have used any of our builds. Put on one zero, their energies agreed within 0.13 meV per atom in nine of ten, but about one magnetic run in fifty ended in another state."}, "notes": ["A learned potential took the relaxation's first steps, and DFT finished it. No distortion of lower symmetry was looked for, except any that an order of spins or orbitals brings, so the crystal may be unstable against one.", "The hull is built from a list of measured and predicted phases of these elements, in the same method. Most of those were relaxed by a learned potential and then loosely by DFT, which in a few left the potential's cell as it was.", "In our tests the cohesive energies of 22 transition metals missed by 0.4 eV per atom on average, and a compound carries its elements' errors in proportion.", "The states at the Fermi level are averaged over about 0.1 eV.", "The formation energy is relative to hcp Mg, fcc Cu and diamond Si."], "values": {"formation_energy_eV_per_atom": -0.156, "energy_above_hull_meV_per_atom": 38, "cohesive_energy_eV_per_atom": 3.58, "band_gap_eV": 0.0, "states_at_fermi_level_per_eV_per_atom": 0.28, "unenhanced_sommerfeld_coefficient_mJ_per_K2_per_mol_of_atoms": 0.66, "density_g_per_cm3": 4.1, "volume_Å3_per_atom": 15.67, "magnetic_order": "none", "dimensions_of_bonding": 3, "is_polar": false, "nearest_neighbours_Å": {"Cu–Si": 2.42, "Mg–Si": 2.71}, "neighbours": {"Mg": "5 Si (1 at 2.71 and 4 at 2.83 Å), 4 Cu at 2.82 Å and 4 Mg at 3.47 Å [1 more Si at 3.45 Å]", "Cu": "4 Si at 2.42 Å, 4 Cu at 2.76 Å and 4 Mg at 2.82 Å", "Si": "4 Cu at 2.42 Å and 5 Mg (1 at 2.71 and 4 at 2.83 Å)"}, "shortest_distances_of_other_pairs_Å": {"Si–Si": 3.9}, "lowest_mixture_of_other_formulas": [{"formula": "Mg2Cu3Si", "space_group": "P6_3/mmc", "share_of_atoms": 0.667, "formation_energy_eV_per_atom": -0.241, "structure_is_from": "the Materials Project"}, {"formula": "Mg2Si", "space_group": "Fm-3m", "share_of_atoms": 0.167, "formation_energy_eV_per_atom": -0.204, "structure_is_from": "the Materials Project"}, {"formula": "Si", "share_of_atoms": 0.167}], "energy_above_that_mixture_meV_per_atom": 38}, "structure": {"origin_choice": 2, "cell": {"a": 3.904, "c": 6.167}, "sites": [["Mg", "2c", 0.25, 0.25, 0.3294], ["Cu", "2a", 0.75, 0.25, 0], ["Si", "2c", 0.25, 0.25, 0.7692]], "relaxed_in": "r²SCAN", "before_relaxation": {"source": "a calculated one from the Alexandria database", "space_group": "P4/nmm", "origin_choice": 2, "cell": {"a": 3.937, "c": 6.183}, "sites": [["Mg", "2c", 0.25, 0.25, 0.3302], ["Cu", "2a", 0.75, 0.25, 0], ["Si", "2c", 0.25, 0.25, 0.7676]]}}, "notes_on_the_results": {"notes": ["Another structure of this formula, one built by analogy with a form of SrCuSi, in space group P6_3/mmc, lies 67 meV per atom above the crystal.", "The relaxed crystal is itself among the listed phases, one from Alexandria.", "No lower state came from starting with parallel spins."]}, "run_times": {"relaxation_and_ground_state": ["The learned potential PET-MAD, first guess at the structure, which DFT may not use (6 atoms): 13 s on 4 vCPUs (AMD EPYC).", "r²SCAN single point, 5 runs (6 atoms): from 6 s (384 k-points, light settings) to 8 s (384 k-points, spin-polarised, light settings) on 4 vCPUs (AMD EPYC), summing to 37 s.", "r²SCAN relaxation (6 atoms, 384 k-points, 5 steps): 10 s on 4 vCPUs (AMD EPYC).", "r²SCAN relaxation (6 atoms, 968 k-points, 5 steps): 6 s on 16 vCPUs (AMD EPYC).", "r²SCAN single point with band energies (6 atoms, 490 k-points, bands at 233 k-points): 10 s on 4 vCPUs (AMD EPYC).", "Together these used 6.3 vCPU-minutes."]}}